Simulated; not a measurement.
{"formula": "Pb5CdBr12", "space_group": "C2/m", "property": "orbital make-up of the electronic states", "method": {"name": "r²SCAN+rVV10, with Löwdin's projections of the states", "program": "our DFT code", "known_error": "In our tests on 61 crystals, our DFT code and VASP agreed within 0.05 eV on a centre and 1 point on a share nine times in ten, but another choice of orbitals often changes a share by 10 to 60% of itself, and typically moves a centre by 0.1 eV, or by 0.3 for an early metal's d and 0.7 for a metal's p."}, "notes": ["Our DFT code projects the states on free atoms' orbitals, made orthogonal by Löwdin's method, and our own script averages over energy, so counts and shares are approximate.", "A shell's centre is the mean energy of the middle 80% of its filled states, over all its element's atoms, and its marks are the means around their 10% and 90% points. Its count includes its share of the bonds, so a formally empty shell has one too.", "In our tests against measurement (in arXiv:1505.05245 and arXiv:2007.11150), r²SCAN put the d states of Zn and Cd 1.6 to 3.2 eV too high.", "Energies are from the valence-band top, and states are counted down to −17 eV. A shell may have gaps between its marks, so its centre is a mean and needn't be a level. Weight in a distant band can pull a mark far out, and the centre too.", "The shares of the highest filled and the lowest empty state are means over any states that are degenerate with them. Those within 0.3 eV can differ, since a flatter band nearby can outweigh that state.", "The rest of the states lies in shells that aren't named, such as most elements' outer s, or in no orbital, as between the atoms. Most metals' empty p shells aren't projected on, so their neighbours' counts and shares take in part of that weight.", "These states are calculated without spin–orbit coupling, which would split Br 4p and Pb 6p.", "The remaining notes are on the crystal's structure and ground state.", "Without spin–orbit coupling, the gap in r²SCAN+rVV10 of a halide of Tl or Pb is typically about 10% too narrow.", "With spin–orbit coupling a gap in r²SCAN+rVV10 is usually too narrow, so it needn't be nearer the real one than the gap without."], "structure": {"cell": {"a": 7.514, "b": 13.013, "c": 12.772, "beta": 101.31}, "sites": [["Pb", "2a", 0, 0, 0], ["Pb", "4g", 0, 0.3325, 0], ["Pb", "4h", 0, 0.1667, 0.5], ["Cd", "2d", 0, 0.5, 0.5], ["Br", "4i", 0.2341, 0, 0.6261], ["Br", "4i", 0.3791, 0, 0.1339], ["Br", "8j", 0.1962, 0.3459, 0.6263], ["Br", "8j", 0.1214, 0.1661, 0.8621]], "relaxed_in": "r²SCAN+rVV10", "starting_structure": "a calculated one from the Alexandria database"}, "values": {"filled_shells": {"Pb 6s": {"electrons_per_atom": 2.0, "centre_eV": -6.34, "lower_mark_eV": -7.6, "upper_mark_eV": -0.4}, "Pb 6p": {"electrons_per_atom": 1.4, "centre_eV": null, "lower_mark_eV": null, "upper_mark_eV": -1.6}, "Cd 4d": {"electrons_per_atom": 10.0, "centre_eV": -7.34, "lower_mark_eV": -7.4, "upper_mark_eV": -7.2}, "Br 4p": {"electrons_per_atom": 5.4, "centre_eV": -1.64, "lower_mark_eV": -3.3, "upper_mark_eV": -0.4}}, "shares_within_0.3_eV_of_the_valence_band_top_percent": {"Br 4p": 82, "Pb 6s": 16, "Pb 6p": 1, "the rest": 1}, "shares_within_0.3_eV_of_the_conduction_band_bottom_percent": {"Pb 6p": 80, "Br 4p": 5, "the rest": 14}, "shares_of_the_highest_filled_state_percent": {"Br 4p": 82, "Pb 6s": 16, "the rest": 1}, "shares_of_the_lowest_empty_state_percent": {"Pb 6p": 81, "Br 4p": 3, "the rest": 16}}, "ground_state": {"method": "r²SCAN+rVV10", "program": "our DFT code", "energy_above_hull_meV_per_atom": 39, "magnetic_order": "none"}, "notes_on_the_results": {"notes": ["Part of Pb 6p lies far down, among the s bands, which pull its lower mark down to −13.9 eV, and can pull its centre too, which comes out at −3.66 eV, so neither is given as a value."]}, "run_times": {"this_property": ["Our DFT code, r²SCAN+rVV10 single point with density of states (18 atoms, 48 k-points, 405-point k-mesh for the density of states): 71 s on 16 vCPUs (Intel Xeon)."]}}